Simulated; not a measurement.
{"title": "Ti dissolved in W", "series": ["Guests in W, on the host's site", "Ti in elemental metals, on the host's site"], "method": "Plane-wave PAW DFT in our DFT code, in a neutral periodic cell of the ideal crystal, of fixed size, at 0 K, with no zero-point energy or spin–orbit coupling. The learned potential PET-OMat-S 1.0 proposed starting structures, and gives none of the values. r²SCAN relaxed them with quicker settings: a 2×2×2 k-mesh, a smearing of 0.2 eV, coarser grids, larger cores for a host's late metals, and plane waves that fade out around 390 eV. r²SCAN's energies are single points at those structures, on a 5×5×5 mesh (interpolated from a coarser one) with that cutoff at 390 eV and a search for lower electronic and magnetic states, and are extrapolated from a smearing of 0.1 eV to none. PBEsol, RPBE and optB86b-vdW gave single points on the coarse mesh, with spin only where r²SCAN has moments and with those structures stretched to each one's own lattice, and take r²SCAN's correction for the mesh.", "definitions": "A solution energy is that of putting one guest atom in the crystal, and is positive where that costs energy. The guest comes from hexagonal close-packed Ti. A removed host atom joins the host. A relaxation volume is by how much the defect would swell a free crystal, from the cell's pressure. The strain energy is roughly what that swelling would take off the solution energy, and hasn't been taken off. A route's highest saddle includes the making of any vacancy, and so is its activation energy in equilibrium, along its easiest direction. Routes and sites that aren't listed aren't compared, and may be lower.", "known_errors": "These solution energies haven't been checked against measurements. In metals, solutes' activation energies by vacancies were on average 6% off the measured ones, and their differences 74%. That misses our mark for the differences. In tests, a final mesh 1.6 times as dense moved 9 solution energies by 0.03 eV on average (0.9% of their size, and 0.06 eV at most). Cells of twice the size moved 15 solution energies by 0.05 eV on average (1.4% of their size, and 0.19 eV at most). VASP in our DFT code's place moved 9 solution energies by 0.01 eV on average (0.3% of their size, and 0.03 eV at most).", "host": {"name": "W", "structure": "body-centred cubic", "space_group": "Im-3m (229)", "r²SCAN lattice constants, Å": [3.169, 3.169, 3.169], "r²SCAN bulk modulus, GPa": 319, "supercell": "108 sites, at least 13.44 Å from their images"}, "sites": {"on the W site": {"solution energy, eV": {"r²SCAN": -0.81, "PBEsol": -0.87, "RPBE": -0.75, "optB86b-vdW": -0.88}, "agreement": "r²SCAN, PBEsol, RPBE and optB86b-vdW put it from -0.88 to -0.75 eV, a spread of 16% of r²SCAN's value.", "in r²SCAN": {"guest's nearest atoms' distances, Å": {"W": [2.75, 2.75, 2.75, 2.75, 2.75, 2.75, 2.75, 2.75, 3.16, 3.16, 3.16, 3.16, 3.16, 3.16]}, "guest's Bader charge, e": 1.28, "guest's Bader volume, Å³": 9.4, "guest's moment, μB": 0.0, "relaxation volume, Å³": -0.2, "those distances in the perfect crystal, Å": {"W": [2.74, 2.74, 2.74, 2.74, 2.74, 2.74, 2.74, 2.74, 3.17, 3.17, 3.17, 3.17, 3.17, 3.17]}, "guest's distance from the site, Å": 0.0, "largest move of a host atom, Å": 0.01, "strain energy of the fixed cell, eV": 0.0, "atoms around the guest (x y z from it, Å)": "W 1.59 -1.59 -1.59; W -1.59 -1.59 -1.59; W 1.59 -1.59 1.59; W -1.59 -1.59 1.59; W -1.59 1.59 -1.59; W -1.59 1.59 1.59; W 1.59 1.59 -1.59; W 1.59 1.59 1.59; W -3.16 0.00 0.00; W 0.00 -3.16 0.00; W 3.16 0.00 0.00; W 0.00 0.00 -3.16; W 0.00 0.00 3.16; W 0.00 3.16 0.00"}}}, "compared": {"each route's highest saddle over the guest on its lowest site, eV": {"by vacancies": {"r²SCAN": 5.62, "PBEsol": 5.33, "RPBE": 5.03, "optB86b-vdW": 5.17}}}, "run_times": ["r²SCAN relaxation of the perfect supercell, in our DFT code (108 atoms): 88 s on 16 vCPUs (AMD EPYC).", "r²SCAN single points at the full cutoff, on the fine mesh with a search for lower electronic states, and on the coarse mesh, in our DFT code, 2 runs (108 atoms): 677 to 1,205 s each on 16 vCPUs (AMD EPYC).", "single points in PBEsol, RPBE, optB86b-vdW, in our DFT code, 2 runs (108 atoms): 211 to 297 s each on 8 vCPUs (AMD EPYC).", "relaxations of a reference crystal or molecule in each functional, in our DFT code, 4 runs (1 to 2 atoms): 4 to 12 s each on 8 vCPUs (AMD EPYC).", "a search for single sites' forms with the learned potential PET-OMat-S 1.0, which only proposes structures (108 atoms): 83 s on 4 vCPUs (AMD EPYC).", "r²SCAN relaxations of one site, in our DFT code (108 atoms): 362 s on 8 vCPUs (AMD EPYC)."]}